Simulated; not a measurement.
{"molecule": "Co(C2H4)", "what": "How (ethylene)cobalt ionises, takes up an electron and breaks into ions, in the gas", "formula": "C2H4Co", "ligands": {"C2H4": "ethylene"}, "about": "Each species is calculated as one molecule in vacuum, in its lowest form found. Molecules are chosen to fill series, and some have never been made.", "series": ["The ions of M(C2H4), in the gas", "The ions of CoL (L neutral), in the gas", "Ions by the loss of C2H4 from M(C2H4), in the gas", "Ions by the loss of L from CoL (L neutral), in the gas"], "method": {"program": "PySCF 2.15.1, with density fitting. Our own code converges most of its orbitals, by direct minimisation, moves the atoms, and does some of its sums in a faster order.", "structures": "Relaxed in ωB97X-D3(BJ) and def2-TZVP (def2-SVP on C and H past 12 atoms), with core potentials beyond Kr, and with diffuse s and p functions for an anion. Differences of its forces gave the harmonic vibrations. Hirshfeld's charges and spins rest on spherical, spin-restricted Hartree–Fock atoms in their ground configurations, with fractional fillings.", "search": "A neutral's shapes, conformers and spins were searched with the learned potential OrbMol-v2, and then with DFT. Each ion was relaxed in its likely spins, first in def2-SVP, from the neutral's structure, from forms that the potential proposed and, with up to 8 atoms, from stretched and bent ones. It's the lowest form that any start reached, even if its bonds changed. Other isomers weren't searched for, and may lie lower.", "energies": "Differences of single points on those structures, with all electrons and scalar relativity (X2C), in x2c-TZVPPall with diffuse s, p and d functions (on H, x2c-TZVPall with a diffuse s). Each electronic state is the lowest found in ωB97X-D3(BJ), and the other methods start from it. Open shells are unrestricted, and so is a singlet where that was found to lower it. The main method is ωB97M-V, whose VV10 term is added after convergence, and B2GP-PLYP is a double hybrid. Each species has the spin that is lowest in ωB97M-V, unless all three other functionals put another lower. PBE0, and r²SCAN more so, tend to spread a hole or an extra electron too widely, which makes such ions too stable. An anion counts only if it holds its electron, in ωB97M-V and at its own structure, since the energy of one that doesn't depends on the basis.", "CCSD(T)": "On BHandHLYP's determinant of the same state, in x2c-QZVPPall with diffuse s to f functions (on H, x2c-TZVPPall with diffuse s and p). The empty orbitals are cut to the natural ones with fillings over about 10⁻⁴, and MP2 adds the rest. The valence is correlated, with the outer core of groups 1 to 12 and the filled d shell of groups 13 and 14. It isn't extrapolated to a complete basis.", "shared_terms": "Every method's value includes the same spin–orbit shift, from two-component X2C with Boettger's screening, in a split-valence basis, with 30% exact and 70% non-collinear Slater exchange, whose spin part is scaled where a transition metal's spin would otherwise change. In tests that scaling itself lowered a state by up to 0.14 eV (2% of an ionisation energy), and which states had it isn't recorded. The shift can also miss much of a degenerate level's lowering, which matters most in small radicals of heavy metals. Adiabatic values and thresholds are for 0 K, with the same unscaled zero-point energies. Vertical ones have none. An affinity is positive where the anion lies below the neutral.", "neutrals_whose_search_was_refined_in_PBE0-D3(BJ)_in_dft": ["C2H4"]}, "checks_against_measurements": ["On 24 measured vertical ionisation energies of transition metals' compounds (d⁰ and d¹⁰ halides and oxides, metallocenes and two carbonyls), ωB97M-V is off by a mean of 0.22 eV (2.3%), which passes the limit of 5% that was set beforehand, as do its trends. It had no case like this one, so this counts as unchecked.", "On 23 measured adiabatic ionisation energies of transition metals' compounds (small oxides, carbonyls, Cp compounds and three monofluorides), ωB97M-V is off by a mean of 0.22 eV (2.9%), which passes the limit of 5% that was set beforehand, as do its trends. It had no case like this one, so this counts as unchecked.", "On 36 measured adiabatic electron affinities of transition metals' compounds (mostly oxides and carbonyls, with only two halides), ωB97M-V is off by a mean of 0.20 eV (9.8%), which passes the limit of 12% that was set beforehand, as do its trends. It had no case like this one, so this counts as unchecked.", "On 14 measured vertical detachment energies (two thirds of them of metal halides' closed-shell anions), ωB97M-V is off by a mean of 0.13 eV (2.7%), but that is too few to judge. It gave no value for 1 more. Its mean signed error is -2.0%, and its largest is 0.22 eV. Its differences between related molecules are 17% off, and 5 of the 5 that are clearly not zero have the right sign. The other methods' mean errors are PBE0-D3(BJ) 11.1% on 14, r²SCAN-D4 15.0% on 14, B2GP-PLYP-D3(BJ) 5.4% on 14, CCSD(T) 1.2% on 14.", "On 16 measured thresholds of dissociative ionisation (of halomethanes, three hydrides and three carbonyls), ωB97M-V is off by a mean of 0.25 eV (2.1%), which passes the limit of 3% that was set beforehand, as do its trends. It had no case like this one, so this counts as unchecked.", "Vertical affinities and the other thresholds have no check of their own."], "check_of_the_search": "120 of these molecules, of up to 25 atoms, were drawn at random and calculated again from other starts, with twice the search. Of 63 main-group ones, 59 kept their ionisation energies and adiabatic affinity within 0.05 eV (about 0.5% of an ionisation energy), and in 1 a value changed by over 0.2 eV or only one search found the ion. Of 57 with a transition metal, 54 kept their ionisation energies and adiabatic affinity within 0.05 eV (about 0.5% of an ionisation energy), and in none a value changed by over 0.2 eV or only one search found the ion.", "check_in_a_second_code": "Psi4 1.11 repeated ωB97M-V's single points for 56 small molecules drawn at random, from its own first guess and with no search for the electronic state. Of 99 adiabatic ionisation energies and affinities, 88 agree within 0.02 eV (about 0.2% of an ionisation energy, or 1% of an affinity), and 9 differ by over 0.1 eV. In 8 of those Psi4's total energies are the higher, as they would be if it stopped in a higher state. The median difference is 0.3 meV. ", "doubts": ["Some of these results are doubtful; see the notes after them."], "ionisation": {"vertical_ionisation_energy": {"eV": {"ωB97M-V": 6.04, "PBE0-D3(BJ)": 6.07, "r²SCAN-D4": 6.32, "B2GP-PLYP-D3(BJ)": 5.41, "CCSD(T)": 6.16}, "agreement": "They agree on its sign, and span 0.91 eV (15% of ωB97M-V's).", "of_which_eV": {"spin–orbit": 0.03}}, "adiabatic_ionisation_energy": {"eV": {"ωB97M-V": 5.99, "PBE0-D3(BJ)": 6.09, "r²SCAN-D4": 6.41, "B2GP-PLYP-D3(BJ)": 5.4, "CCSD(T)": 6.21}, "agreement": "They agree on its sign, and span 1.01 eV (17% of ωB97M-V's).", "of_which_eV": {"zero-point": 0.03, "spin–orbit": 0.03}}, "the_ion's_relaxation_from_the_neutral's_structure_in_ωB97M-V_eV": -0.08, "the_orbital_that_is_emptied_in_ωB97M-V": {"percent_on": {"Co 4s": 72, "Co 3d": 19, "beyond the free atoms' filled and partly filled shells": 5}, "rms_radius_Å": 1.7, "without_that_electron_it_is_a": "triplet"}}, "attachment": {"vertical_electron_affinity": {"eV": {"ωB97M-V": 0.3, "PBE0-D3(BJ)": 0.38, "r²SCAN-D4": 0.47, "B2GP-PLYP-D3(BJ)": 0.35, "CCSD(T)": 0.52}, "agreement": "They agree on its sign, and span 0.22 eV (73% of ωB97M-V's).", "of_which_eV": {"spin–orbit": -0.04}}, "adiabatic_electron_affinity": {"eV": {"ωB97M-V": 0.38, "PBE0-D3(BJ)": 0.45, "r²SCAN-D4": 0.51, "B2GP-PLYP-D3(BJ)": 0.43, "CCSD(T)": 0.56}, "agreement": "They agree on its sign, and span 0.18 eV (47% of ωB97M-V's).", "of_which_eV": {"zero-point": 0.04, "spin–orbit": -0.03}}, "anion's_vertical_detachment_energy": {"eV": {"ωB97M-V": 0.35, "PBE0-D3(BJ)": 0.42, "r²SCAN-D4": 0.51, "B2GP-PLYP-D3(BJ)": 0.43, "CCSD(T)": 0.57}, "agreement": "They agree on its sign, and span 0.22 eV (63% of ωB97M-V's).", "of_which_eV": {"spin–orbit": -0.04}}, "the_ion's_relaxation_from_the_neutral's_structure_in_ωB97M-V_eV": -0.04, "the_extra_electron's_orbital_in_the_relaxed_anion_in_ωB97M-V": {"percent_on": {"Co 4s": 68, "C 2p": 5, "beyond the free atoms' filled and partly filled shells": 23}, "rms_radius_Å": 2.6, "without_that_electron_it_is_a": "doublet"}}, "breaking": {"a_threshold_is": "The least energy that an electron has to bring, for two parts at rest in their lowest forms. An ion can appear later than that, since no barrier or rate of breaking is calculated, and attachment happens only at the molecule's resonances, which aren't calculated either. A negative threshold means that the step gives out energy. To break a bond into neutrals or an ion pair, an electron usually has to excite the molecule first, which can take several eV more than the energy given. Only the breaks that are listed were calculated, and another, such as one within a ligand or the loss of H2 or HX, may need less.", "breaks": [{"parts": [{"species": "Co", "name": "cobalt atom", "spins": {"Co": "quartet", "Co⁺": "triplet", "Co⁻": "triplet"}, "in_ωB97M-V_eV": {"adiabatic ionisation energy": 7.25, "adiabatic electron affinity": 1.0}}, {"species": "C2H4", "name": "ethylene", "spins": {"C2H4": "singlet", "C2H4⁺": "doublet"}, "in_ωB97M-V_eV": {"adiabatic ionisation energy": 10.23}, "notes": ["No form of C2H4⁻ was found that holds its electron and lies less than 1 eV above C2H4, in ωB97X-D3(BJ) and without zero-point energy."]}], "thresholds": [{"bond dissociation energy at 0 K": "Co(C2H4) → Co + C2H4", "eV": {"ωB97M-V": 0.8, "PBE0-D3(BJ)": 0.78, "r²SCAN-D4": 1.11, "B2GP-PLYP-D3(BJ)": 0.12, "CCSD(T)": 1.0}, "agreement": "They agree on its sign, and span 0.99 eV (124% of ωB97M-V's).", "of_which_eV": {"zero-point": -0.02, "spin–orbit": 0.03}}, {"dissociative ionisation": "e⁻ + Co(C2H4) → Co⁺ + C2H4 + 2 e⁻", "eV": {"ωB97M-V": 8.06, "PBE0-D3(BJ)": 8.4, "r²SCAN-D4": 9.08, "B2GP-PLYP-D3(BJ)": 7.54, "CCSD(T)": 8.39}, "agreement": "They agree on its sign, and span 1.54 eV (19% of ωB97M-V's).", "of_which_eV": {"zero-point": -0.02, "spin–orbit": -0.02}, "dissociation_energy_of_Co(C2H4)⁺_into_these_in_ωB97M-V_eV": 2.06}, {"dissociative ionisation": "e⁻ + Co(C2H4) → Co + C2H4⁺ + 2 e⁻", "eV": {"ωB97M-V": 11.04, "PBE0-D3(BJ)": 10.99, "r²SCAN-D4": 11.27, "B2GP-PLYP-D3(BJ)": 10.4, "CCSD(T)": 11.47}, "agreement": "They agree on its sign, and span 1.07 eV (10% of ωB97M-V's).", "of_which_eV": {"zero-point": -0.09, "spin–orbit": 0.03}, "dissociation_energy_of_Co(C2H4)⁺_into_these_in_ωB97M-V_eV": 5.05}, {"dissociative attachment": "e⁻ + Co(C2H4) → Co⁻ + C2H4", "eV": {"ωB97M-V": -0.19, "PBE0-D3(BJ)": -0.09, "r²SCAN-D4": 0.2, "B2GP-PLYP-D3(BJ)": -0.75, "CCSD(T)": -0.07}, "agreement": "They disagree on its sign, and span 0.95 eV (500% of ωB97M-V's).", "of_which_eV": {"zero-point": -0.02, "spin–orbit": 0.03}, "dissociation_energy_of_Co(C2H4)⁻_into_these_in_ωB97M-V_eV": 0.18}, {"ion pair": "e⁻ + Co(C2H4) → Co⁻ + C2H4⁺ + e⁻", "eV": {"ωB97M-V": 10.04, "PBE0-D3(BJ)": 10.12, "r²SCAN-D4": 10.36, "B2GP-PLYP-D3(BJ)": 9.53, "CCSD(T)": 10.4}, "agreement": "They agree on its sign, and span 0.87 eV (9% of ωB97M-V's).", "of_which_eV": {"zero-point": -0.09, "spin–orbit": 0.03}}]}], "notes": ["In ωB97M-V the lowest dissociative ionisation here is e⁻ + Co(C2H4) → Co⁺ + C2H4 + 2 e⁻, at 8.06 eV. It's the lowest in the other methods too."]}, "structures": [{"species": "Co(C2H4)", "spin": "doublet", "⟨S²⟩_in_ωB97M-V": 1.5, "spins_relaxed": ["doublet", "quartet"], "electronic_energies_of_other_low_spins_over_this_one_eV": {"quartet": {"ωB97M-V": 0.13, "PBE0-D3(BJ)": -0.02, "r²SCAN-D4": 0.06, "B2GP-PLYP-D3(BJ)": -0.09}}, "starts_relaxed": {"by the learned potential": 82, "by DFT": 10}, "in_ωB97X-D3(BJ)": {"parts": [{"part": "Co", "count": 1, "Hirshfeld_charge_e": 0.09, "Hirshfeld_spin": 1.25}, {"part": "C2H4", "count": 1, "distances_Å": {"Co–C": [1.967, 1.967]}, "Hirshfeld_charge_e": -0.09, "Hirshfeld_spin": -0.25}], "zero_point_energy_eV": 1.423, "harmonic_wavenumbers_cm⁻¹": "345 422 570 800 852 880 955 1221 1225 1457 1550 3122 3134 3196 3216", "atoms_Å": "Co 0.000 0.000 0.000; C -1.796 0.053 0.800; C -0.999 1.090 1.297; H -1.965 -0.847 1.387; H -2.538 0.244 0.028; H -0.536 1.013 2.278; H -1.109 2.104 0.919"}}, {"species": "Co(C2H4)⁺", "spin": "triplet", "⟨S²⟩_in_ωB97M-V": 2.01, "spins_relaxed": ["singlet", "triplet", "quintet"], "starts_relaxed": {"by the learned potential": 22, "by DFT": 6}, "in_ωB97X-D3(BJ)": {"parts": [{"part": "Co", "count": 1, "Hirshfeld_charge_e": 0.69, "Hirshfeld_spin": 2.01}, {"part": "C2H4", "count": 1, "distances_Å": {"Co–C": [2.096, 2.096]}, "Hirshfeld_charge_e": 0.31, "Hirshfeld_spin": -0.01}], "zero_point_energy_eV": 1.455, "harmonic_wavenumbers_cm⁻¹": "320 328 485 829 1045 1047 1047 1236 1322 1472 1604 3132 3142 3221 3239", "atoms_Å": "Co 0.000 0.000 0.000; C -0.330 1.212 -1.678; C 0.778 0.437 -1.896; H -0.235 2.235 -1.319; H -1.305 0.916 -2.059; H 1.777 0.826 -1.716; H 0.708 -0.492 -2.458"}}, {"species": "Co(C2H4)⁻", "spin": "triplet", "⟨S²⟩_in_ωB97M-V": 2.28, "spins_relaxed": ["singlet", "triplet"], "electronic_energies_of_other_low_spins_over_this_one_eV": {"singlet": {"ωB97M-V": 0.26, "PBE0-D3(BJ)": 0.26, "r²SCAN-D4": 0.25, "B2GP-PLYP-D3(BJ)": -0.16, "note": "This is a mixture of spins (⟨S²⟩ is 1.24 in ωB97M-V), so the pure singlet's gap may differ much."}}, "starts_relaxed": {"by the learned potential": 24, "by DFT": 5}, "in_ωB97X-D3(BJ)": {"parts": [{"part": "Co", "count": 1, "Hirshfeld_charge_e": -0.59, "Hirshfeld_spin": 2.33}, {"part": "C2H4", "count": 1, "distances_Å": {"Co–C": [2.021, 2.022]}, "Hirshfeld_charge_e": -0.41, "Hirshfeld_spin": -0.33}], "zero_point_energy_eV": 1.385, "harmonic_wavenumbers_cm⁻¹": "270 336 531 786 787 793 835 1201 1213 1445 1529 3108 3124 3181 3201", "atoms_Å": "Co 0.000 0.000 0.000; C -1.836 0.075 0.843; C -1.024 1.111 1.343; H -2.007 -0.827 1.426; H -2.583 0.274 0.078; H -0.555 1.027 2.320; H -1.129 2.128 0.971"}}], "notes_on_the_results": {"doubts": ["ωB97M-V is 0.43 eV from CCSD(T) for e⁻ + Co(C2H4) → Co + C2H4⁺ + 2 e⁻ (and over 0.35 eV for 1 more threshold), so the main value is unsure.", "The double hybrid lies 0.66 eV outside the other functionals' range for Co(C2H4) → Co + C2H4 (and over 0.6 eV for the vertical ionisation energy). Either side may be wrong, as where one determinant describes a species badly.", "The methods disagree on the spin of Co(C2H4): the quartet is lower in PBE0-D3(BJ) and B2GP-PLYP-D3(BJ), by up to 0.09 eV. The relaxed Co(C2H4) is taken as the doublet in every method.", "In ωB97M-V, Co(C2H4) is a mixture of spins (⟨S²⟩ is 1.50, against 0.75 for a pure doublet), and no energy is corrected for that.", "The methods disagree on the spin of Co(C2H4)⁻: the singlet is lower in B2GP-PLYP-D3(BJ), by up to 0.16 eV. The relaxed Co(C2H4)⁻ is taken as the triplet in every method.", "In ωB97M-V, Co(C2H4)⁻ is a mixture of spins (⟨S²⟩ is 2.28, against 2.00 for a pure triplet), and no energy is corrected for that.", "In ωB97M-V, Co(C2H4)⁻ at the neutral's structure is a mixture of spins (⟨S²⟩ is 2.23, against 2.00 for a pure triplet), and no energy is corrected for that.", "In ωB97M-V, Co(C2H4) at the anion's structure is a mixture of spins (⟨S²⟩ is 1.58, against 0.75 for a pure doublet), and no energy is corrected for that."]}, "run_times": ["search over shapes, conformers and spins, with the learned potential OrbMol-v2 (7 atoms): 54 s on 4 vCPUs (AMD EPYC).", "ωB97X-D3(BJ) relaxations of a neutral species, with its vibrations, and its single points in four functionals and with spin–orbit coupling, and its ions at that structure, its Hartree–Fock orbitals and its dipole in small fields, in PySCF, 3 runs (1 to 7 atoms): 58 to 1,282 s each on 4 vCPUs (AMD EPYC).", "CCSD(T) in a quadruple-zeta basis, in PySCF, 6 runs (7 atoms): 219 to 455 s each on 8 vCPUs (AMD EPYC).", "search over the ions' shapes, conformers and spins, with the learned potential OrbMol-v2, 2 runs (6 to 7 atoms): 25 to 28 s each on 4 vCPUs (AMD EPYC).", "ωB97X-D3(BJ) relaxations of a cation, with its vibrations, and its single points in four functionals and with spin–orbit coupling, in PySCF, 3 runs (1 to 7 atoms): 26 to 350 s each on 4 vCPUs (AMD EPYC).", "ωB97X-D3(BJ) relaxations of an anion, with its vibrations, and its single points in four functionals and with spin–orbit coupling, in PySCF, 2 runs (1 to 7 atoms): 38 to 643 s each on 4 vCPUs (AMD EPYC).", "CCSD(T) in a quadruple-zeta basis, in PySCF, 5 runs (1 to 6 atoms): 13 to 25 s each on 4 vCPUs (AMD EPYC).", "ωB97X-D3(BJ) relaxations of an anion, in PySCF (6 atoms): 246 s on 4 vCPUs (Intel Xeon)."]}